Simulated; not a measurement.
{"formula": "Be2Te7Cl6", "space_group": "Pnnm", "property": "doping limits", "method": {"name": "r²SCAN+rVV10 supercells of the charged native defects, at one k-point, corrected for their size, and set against HSE06's band edges", "program": "VASP 6.6.1, with our DFT code for the band edges and the permittivity, and pydefect 0.10.1 for the correction", "known_error": "Where two crystals' limits differed by 0.75 eV or more, the one with the lower value had reached the higher measured carrier density in 26 of 26 p-type pairs, mostly against three oxides, and 36 of 47 n-type ones, and in wide gaps the limits can be too hopeful by 0.7 eV or more."}, "notes": ["A limit is the Fermi level at which the first of these native defects costs nothing, and says nothing of whether a dopant dissolves or is shallow. The growth may be as rich in Cl as the element is at 0 K, and isn't limited by the hot gas.", "The remaining notes are on the crystal's structure and ground state.", "The gap in r²SCAN+rVV10 is typically 20 to 30% too narrow, by our tests.", "With spin–orbit coupling a gap in r²SCAN+rVV10 is usually too narrow, so it needn't be nearer the real one than the gap without."], "caution": "The crystal's structure or ground state is in some doubt; see the notes after the results.", "structure": {"cell": {"a": 5.427, "b": 9.772, "c": 16.58}, "sites": [["Be", "4e", 0, 0, 0.0803], ["Te", "2c", 0, 0.5, 0], ["Te", "4f", 0, 0.5, 0.2408], ["Te", "8h", 0.1689, 0.1105, 0.3699], ["Cl", "4g", 0.2437, 0.9136, 0], ["Cl", "8h", 0.143, 0.1508, 0.1453]], "relaxed_in": "r²SCAN+rVV10", "starting_structure": "a measured one from the Crystallography Open Database"}, "values": {"host_band_gap_eV": 1.8, "p_type_limit_above_valence_band_eV": null, "n_type_limit_below_conduction_band_eV": null, "growth_for_these_limits": "the best for each doping", "are_only_lower_bounds": true}, "ground_state": {"method": "r²SCAN+rVV10", "program": "our DFT code", "energy_above_hull_meV_per_atom": 0, "magnetic_order": "none"}, "notes_on_the_results": {"notes": ["The limits are from vacancies of Be, Te and Cl; the vacancy of a whole Be₂Cl₆ group; interstitial Be, Te and Cl; the antisites Be on Te, Be on Cl, Te on Be, Te on Cl, Cl on Be and Cl on Te. Net charges are in brackets, with any spin. The elements' usual charges are no guide here, so each is taken with its electrons paired at growing charges of both signs, up to one that is too great for it, and beyond 4 only as far as its ions' full charges lead. Unpaired electrons are tried where one of those states has a level for them. A listed state needn't be the defect's stable one anywhere in the gap, and at a high charge may include carriers that the host traps beside it. A defect that rebuilds its bonds in a way that wasn't calculated may cost less, which would make a limit too hopeful. No group was calculated as an interstitial. The supercell has 60 atoms, and its images lie 10.9 Å apart. There, at one mean-value k-point, away from Γ, VASP relaxed 209 defect structures with PBEsol, and then, with r²SCAN+rVV10, each defect's best at each charge that it held. A relaxation stops, often at its first step in the second functional, once it is predicted to gain under 4 meV more in the first or 8 meV in the second, and that gain is counted. One that runs out of steps may have up to 50 meV left. The size correction (after Kumagai and Oba) uses a static permittivity taken as 10.2 to 19.2 by axis. In our DFT code's perturbation theory with r²SCAN a polar vibration is too near zero in frequency to fix the permittivity, and that vibration is taken as real and very soft.", "Aligned by the mean electrostatic potential, HSE06's valence-band top lies 0.28 eV below r²SCAN+rVV10's, and its conduction-band bottom 0.18 eV above r²SCAN+rVV10's, whose gap is 1.34 eV with the supercell's settings. These values leave out spin–orbit coupling, which narrows the ground state's gap by 0.16 eV. The chemical potentials are bounded by the crystal's competing phases, calculated in our DFT code with r²SCAN+rVV10 at 0 K. Any lower form of its own formula is ignored.", "p-type limit: not settled, since the atoms didn't settle around one form of Be on Cl (3+) and the whole cell rearranged around one form of the Te vacancy (2+), one form of interstitial Te (4+) and one form of Te on Cl (3+), which might pin first. The structures that did settle put it at −0.18 eV or more, counted from the valence-band top into the gap. Only with the Fermi level at that value would the Be₂Cl₆ vacancy (2+) and interstitial Cl (+) cost nothing. This is with chemical potentials, counted from the elements at 0 K, of −2.97 eV for Be, 0.00 eV for Te and −1.07 eV for Cl, in equilibrium with solid BeCl₂ from the Materials Project.", "In that growth, with the Fermi level at the valence-band top, the formation energies, in the order in which the donors would pin it, are 0.36 eV for the Be₂Cl₆ vacancy (2+), 0.18 eV for interstitial Cl (+), 0.40 eV for interstitial Te (2+), 0.75 eV for Te on Cl (3+), 0.75 eV for interstitial Te (3+, spin 1/2), 0.69 eV for the Cl vacancy (2+, spin 1/2), 0.35 eV for the Cl vacancy (+), 1.07 eV for the Cl vacancy (3+), 1.46 eV for interstitial Te (4+), 0.78 eV for Te on Be (2+), 0.91 eV for Te on Cl (2+, spin 1/2), 1.52 eV for interstitial Cl (3+), 0.51 eV for Cl on Te (+), 1.14 eV for interstitial Cl (2+, spin 1/2), 1.22 eV for interstitial Be (2+), 1.61 eV for the Te vacancy (2+), 2.74 eV for Be on Cl (3+), 0.91 eV for interstitial Te (+, spin 1/2), 0.98 eV for Te on Cl (+), 1.16 eV for Te on Be (+, spin 1/2), 3.02 eV for Be on Cl (2+, spin 1/2), 2.20 eV for interstitial Be (+, spin 1/2) and 3.01 eV for Be on Cl (+). Where a defect costs more at a greater charge, by these energies it never takes that charge with the Fermi level in the gap. For Be on Te (2+) and Cl on Be (+) there is only a rough estimate from PBEsol, by which each would pin the Fermi level later. Around the Be₂Cl₆ vacancy (2+), its 2 nearest Cl (at first 4.19 Å away) move about 0.1 Å inwards, and its 10 nearest Te (at first 4.73 to 5.08 Å away) move by under 0.05 Å on average, counted from where the group's middle was.", "n-type limit: not settled, since the atoms didn't settle around one form of Cl on Be (3−) and the whole cell rearranged around the Be vacancy (4−) and one form of Te on Be (4−), which might pin first. The structures that did settle put it at 0.47 eV or more, counted from the conduction-band bottom into the gap. With the Fermi level at that value, the Te vacancy (2−) costs nothing. This is with chemical potentials, counted from the elements at 0 K, of −2.97 eV for Be, 0.00 eV for Te and −1.07 eV for Cl, in equilibrium with elemental Te and solid BeCl₂ from the Materials Project.", "In that growth, with the Fermi level at the conduction-band bottom, the formation energies, in the order in which the acceptors would pin it, are −0.93 eV for the Te vacancy (2−), −0.78 eV for the Be vacancy (2−), −0.71 eV for Cl on Te (3−), −0.74 eV for the Be₂Cl₆ vacancy (4−), −0.09 eV for the Te vacancy (−, spin 1/2), −0.10 eV for Cl on Te (2−, spin 1/2), −0.09 eV for Te on Be (2−), −0.05 eV for Cl on Be (3−), −0.01 eV for Cl on Te (−), 0.00 eV for the Be₂Cl₆ vacancy (3−, spin 1/2), 0.04 eV for Te on Be (4−), 0.01 eV for interstitial Cl (−), 0.10 eV for Te on Be (3−, spin 1/2), 0.61 eV for the Cl vacancy (3−), 0.42 eV for Cl on Be (2−, spin 1/2), 0.54 eV for the Cl vacancy (2−, spin 1/2), 1.09 eV for the Te vacancy (4−), 0.31 eV for Te on Cl (−), 0.48 eV for the Cl vacancy (−), 0.98 eV for interstitial Te (2−), 1.24 eV for the Be₂Cl₆ vacancy (2−), 0.84 eV for Te on Be (−, spin 1/2), 0.84 eV for the Be vacancy (−, spin 1/2), 0.96 eV for Cl on Be (−), 1.06 eV for interstitial Te (−, spin 1/2), 2.22 eV for Be on Te (2−), 3.65 eV for Be on Cl (3−), 1.70 eV for the Be₂Cl₆ vacancy (−, spin 1/2), 3.81 eV for Be on Cl (2−, spin 1/2), 2.90 eV for Be on Te (−, spin 1/2) and 4.00 eV for Be on Cl (−). Where a defect costs more at a greater charge, by these energies it never takes that charge with the Fermi level in the gap. For a lower form of interstitial Te (2−), a lower form of Be on Te (2−), Be on Te (4−) and Te on Cl (3−) there is only a rough estimate from PBEsol, by which each would pin the Fermi level later. Around the Te vacancy (2−), its 2 nearest Te (at first 2.79 Å away) move about 0.05 Å inwards, and its 2 nearest Cl (at first 3.08 Å away) move about 0.05 Å outwards.", "The Be vacancy (2+), the Te vacancy (4+), the Te vacancy (+), the Te vacancy (3+), the Be₂Cl₆ vacancy (4+), the Be₂Cl₆ vacancy (3+), interstitial Be (4+), interstitial Be (3+), Be on Te (4+), Be on Te (3+), Te on Be (4+), Te on Be (3+), Cl on Be (3+), Cl on Te (3+) and Cl on Te (2+) are left out, since each doesn't hold that charge here, and takes electrons from the valence band or from distant atoms. The Be vacancy (3−), interstitial Be (2−), interstitial Te (4−) and interstitial Cl (3−) are left out, since each doesn't hold that charge here, and gives electrons to the conduction band or to distant atoms. The Te vacancy (3−) is left out, since it gave no energy, so a limit may in truth lie deeper in the gap. Whether a defect holds a charge was tested only in PBEsol or r²SCAN, so a state that is left out might be held with the Fermi level between r²SCAN's band edge and HSE06's. A hole or an electron in a wide orbital that is made of a band's own states is taken to move with that band's edge from r²SCAN to HSE06. The formation energies above include that change, which is 0.56 eV for the Cl vacancy (3+), 0.28 eV for the Cl vacancy (2+, spin 1/2), 0.56 eV for interstitial Te (4+), 0.56 eV for interstitial Cl (3+), 0.28 eV for interstitial Cl (2+, spin 1/2), 0.28 eV for Be on Cl (2+, spin 1/2), 0.28 eV for the Be vacancy (−, spin 1/2), 0.36 eV for the Te vacancy (4−), 0.36 eV for the Cl vacancy (3−), 0.18 eV for the Cl vacancy (2−, spin 1/2), 0.28 eV for the Be₂Cl₆ vacancy (3−, spin 1/2) and 0.18 eV for Te on Be (3−, spin 1/2).", "The remaining notes are on the crystal's structure and ground state.", "The ground state's band edges weren't searched for again with spin–orbit coupling, so its gap with that may be too wide."]}, "run_times": {"this_property": ["Our DFT code, r²SCAN single point (30 atoms, 12 k-points): 20 s on 4 vCPUs (AMD EPYC).", "Our DFT code, r²SCAN single point (30 atoms, 48 k-points): 16 s on 16 vCPUs (AMD EPYC).", "Our DFT code, r²SCAN single point with band energies, 5 runs (30 atoms): from 13 s (12 k-points, bands at 15 k-points) to 25 s (12 k-points, bands at 28 k-points) on 16 vCPUs, summing to 1.8 min.", "Our DFT code, HSE06 single point with band energies (30 atoms, 8 k-points, bands at 3 k-points): 3.0 min on 32 vCPUs (Intel Xeon).", "Our DFT code, r²SCAN DFPT Γ-point phonons, permittivity and Born charges with their ground state (30 atoms, 24 k-points, further k-points of its own for the field's response): 2.6 min on 16 vCPUs (AMD EPYC).", "Our DFT code, r²SCAN DFPT Γ-point phonons with their ground state (30 atoms, 72 k-points): 9.0 min on 16 vCPUs (Intel Xeon).", "pydefect, finite-size charge corrections, 265 runs: 2 to 3 s each on 4 vCPUs, summing to 9.0 min.", "Its runs, timed or not, include those on the perfect crystal, and any on an element, but not those behind its hull of competing phases."]}}